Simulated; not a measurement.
{"formula": "C12H13CdNO6S2", "space_group": "P2_1", "property": "relaxed structure and formation energy", "method": {"name": "r²SCAN+rVV10", "program": "dft", "known_error": "On molecular and organic crystals with hydrogen in our tests, none with a Hubbard U, it put 14 formation energies 0.1 eV per atom below their measured enthalpies, and made volumes 5% too small, on average. Its competing phases and elements may have used any of our builds. Put on one zero, their energies agreed within 0.13 meV per atom in nine of ten, but about one magnetic run in fifty ended in another state."}, "notes": ["The hull is built from a list of measured and predicted phases of these elements, in the same method. Most of those were relaxed by a learned potential and then loosely by DFT, which in a few left the potential's cell as it was.", "The formation energy leaves out zero-point energy, which matters with so much hydrogen, and in our tests those of compounds rich in N–H bonds lay 0.06 to 0.19 eV per atom below their measured enthalpies.", "An organic compound can lie far above the hull and still keep, since its bonds change only over high barriers.", "The groups are judged by their atoms' distances, and leave out bonds to metals.", "A label such as H1 counts that element's sites, in the structure's order.", "The formation energy is relative to N₂ molecules, H₂ molecules, hcp Cd, graphite, O₂ molecules and orthorhombic S₈.", "Our list of phases has no other structure of this formula, so none was compared.", "The gap in r²SCAN+rVV10 is typically 20 to 30% too narrow, by our tests."], "structure": {"cell": {"a": 8.479, "b": 5.992, "c": 14.307, "beta": 95.03}, "sites": [["N", "2a", 0.1631, 0.006, 0.1842], ["H", "2a", 0.0254, 0.047, 0.9101], ["H", "2a", 0.0277, 0.3222, 0.9548], ["H", "2a", 0.1039, 0.1814, 0.612], ["H", "2a", 0.1245, 0.2795, 0.4988], ["H", "2a", 0.1443, 0.6775, 0.232], ["H", "2a", 0.1653, 0.9035, 0.7774], ["H", "2a", 0.1998, 0.0136, 0.531], ["H", "2a", 0.2333, 0.5867, 0.6383], ["H", "2a", 0.2383, 0.084, 0.1431], ["H", "2a", 0.264, 0.6826, 0.3927], ["H", "2a", 0.3408, 0.0361, 0.7492], ["H", "2a", 0.4811, 0.0128, 0.5489], ["H", "2a", 0.4904, 0.7562, 0.6995], ["Cd", "2a", 0.408, 0.3987, 0.9508], ["C", "2a", 0.0154, 0.2224, 0.8908], ["C", "2a", 0.1425, 0.767, 0.1653], ["C", "2a", 0.1843, 0.183, 0.5563], ["C", "2a", 0.2598, 0.0175, 0.804], ["C", "2a", 0.2824, 0.6714, 0.1167], ["C", "2a", 0.3394, 0.2872, 0.5903], ["C", "2a", 0.3438, 0.499, 0.6319], ["C", "2a", 0.3524, 0.9144, 0.8891], ["C", "2a", 0.3731, 0.9792, 0.3427], ["C", "2a", 0.3738, 0.7704, 0.3853], ["C", "2a", 0.4823, 0.1758, 0.5819], ["C", "2a", 0.4863, 0.5945, 0.6659], ["O", "2a", 0.0682, 1.0012, 0.3432], ["O", "2a", 0.2114, 0.3319, 0.2862], ["O", "2a", 0.2499, 0.5219, 0.0558], ["O", "2a", 0.357, 0.0124, 0.9682], ["O", "2a", 0.423, 0.736, 0.8757], ["O", "2a", 0.4164, 0.748, 0.1424], ["S", "2a", 0.1787, 0.2912, 0.821], ["S", "2a", 0.1934, 0.0936, 0.2938]], "relaxed_in": "r²SCAN+rVV10", "before_relaxation": {"source": "a measured one from the Crystallography Open Database", "space_group": "P2_1", "cell": {"a": 8.529, "b": 6.05, "c": 14.924, "beta": 96.61}, "sites": [["N", "2a", 0.1729, 0, 0.1831], ["H", "2a", 0.0164, 0.0742, 0.9137], ["H", "2a", 0.016, 0.3201, 0.9472], ["H", "2a", 0.0965, 0.2058, 0.5955], ["H", "2a", 0.1375, 0.2461, 0.4971], ["H", "2a", 0.1519, 0.6826, 0.2185], ["H", "2a", 0.1609, 0.923, 0.7917], ["H", "2a", 0.1866, 0.0241, 0.5467], ["H", "2a", 0.2396, 0.5604, 0.6401], ["H", "2a", 0.2552, 0.0472, 0.1555], ["H", "2a", 0.2924, 0.6938, 0.3865], ["H", "2a", 0.3142, 0.0295, 0.7628], ["H", "2a", 0.4692, 0.0417, 0.5533], ["H", "2a", 0.4755, 0.712, 0.7017], ["Cd", "2a", 0.4036, 0.4023, 0.9532], ["C", "2a", 0.008, 0.2269, 0.894], ["C", "2a", 0.1517, 0.7638, 0.1617], ["C", "2a", 0.1732, 0.1802, 0.5543], ["C", "2a", 0.248, 0.0211, 0.8113], ["C", "2a", 0.2884, 0.6752, 0.1125], ["C", "2a", 0.3294, 0.2825, 0.5917], ["C", "2a", 0.3334, 0.4854, 0.6352], ["C", "2a", 0.3441, 0.9175, 0.8928], ["C", "2a", 0.386, 0.9687, 0.3374], ["C", "2a", 0.3866, 0.7674, 0.3811], ["C", "2a", 0.4703, 0.1764, 0.5833], ["C", "2a", 0.4744, 0.5775, 0.6715], ["O", "2a", 0.082, 0.9898, 0.3342], ["O", "2a", 0.2219, 0.3165, 0.2832], ["O", "2a", 0.254, 0.5257, 0.0554], ["O", "2a", 0.36, 0.0199, 0.9679], ["O", "2a", 0.4065, 0.736, 0.8805], ["O", "2a", 0.42, 0.7598, 0.1346], ["S", "2a", 0.1693, 0.2914, 0.8277], ["S", "2a", 0.2046, 0.0825, 0.2885]]}}, "values": {"formation_energy_eV_per_atom": -0.401, "energy_above_hull_meV_per_atom": 220, "cohesive_energy_eV_per_atom": 4.75, "band_gap_eV": 4.05, "gap_is_direct": true, "least_direct_gap_eV": 4.05, "density_g_per_cm3": 2.04, "volume_Å3_per_atom": 10.34, "magnetic_order": "none", "covalent_groups_of_non_metals_per_formula_unit": {"C12H13NO6S2": 1}, "dimensions_of_bonding": 2, "is_polar": true, "nearest_neighbours_Å": {"N–H": 1.02, "H–C": 1.08, "C–O": 1.25, "C–C": 1.39, "O–S": 1.44, "C–S": 1.76, "Cd–O": 2.23}, "neighbours": {"N": "1 H at 1.02 Å, 1 C at 1.47 Å and 1 S at 1.65 Å (C–N–S 119°)", "H1, H2, H3, H4, H5, H6, H7, H8, H10, H11, H12 and H13": "1 C at 1.08 to 1.09 Å", "H9": "1 N at 1.02 Å, facing 1 O at 2.81 Å (N–H···O 137°, beyond van der Waals contact)", "Cd": "5 O at 2.23 to 2.37 Å and 1 S at 2.65 Å [CdO₅S octahedron, angles 73 to 113°; 1 more O at 2.92 Å]", "C1 and C4": "2 H at 1.09 Å (108° apart), 1 C at 1.52 Å and 1 S at 1.80 to 1.82 Å (C–C–S 110 to 116°)", "C2": "1 H at 1.09 Å, 1 N at 1.47 Å and 2 C at 1.52 and 1.54 Å", "C3": "3 H at 1.09 Å and 1 C at 1.50 Å", "C5 and C8": "2 O at 1.25 to 1.27 Å (124 to 127° apart) and 1 C at 1.52 to 1.54 Å", "C6": "3 C (2 at 1.40 and 1 at 1.50 Å)", "C7, C10, C11 and C12": "1 H at 1.08 to 1.09 Å and 2 C at 1.39 to 1.40 Å (C–C–C 119 to 121°)", "C9": "2 C at 1.39 Å (121° apart) and 1 S at 1.76 Å", "O1 and O2": "1 S at 1.44 Å", "O3, O5 and O6": "1 C at 1.25 to 1.26 Å and 1 Cd at 2.23 to 2.30 Å (C–O–Cd 126 to 129°)", "O4": "1 C at 1.27 Å and 2 Cd at 2.32 and 2.37 Å", "S1": "2 C at 1.80 and 1.82 Å (101° apart) and 1 Cd at 2.65 Å", "S2": "2 O at 1.44 Å (120° apart), 1 N at 1.65 Å and 1 C at 1.76 Å"}, "shortest_distances_of_other_pairs_Å": {"Cd–C": 2.93, "Cd–Cd": 3.61}, "lowest_mixture_of_other_formulas": [{"formula": "H2O", "space_group": "R-3", "share_of_atoms": 0.386, "formation_energy_eV_per_atom": -1.067, "structure_is_from": "the Materials Project"}, {"formula": "C", "share_of_atoms": 0.343}, {"formula": "(NH4)2SO4", "space_group": "Pna2_1", "share_of_atoms": 0.161, "formation_energy_eV_per_atom": -0.92, "structure_is_from": "the Materials Project"}, {"formula": "CdS", "space_group": "P6_3mc", "share_of_atoms": 0.057, "formation_energy_eV_per_atom": -0.786, "structure_is_from": "the Materials Project"}, {"formula": "(NH4)2S5", "space_group": "P2_1/c", "share_of_atoms": 0.054, "formation_energy_eV_per_atom": -0.3, "structure_is_from": "the Materials Project"}], "energy_above_that_mixture_meV_per_atom": 220}, "measured": ["Measured at 298 K: a = 8.529 Å, b = 6.050 Å, c = 14.924 Å and β = 96.61° (Chen et al., CrystEngComm, 2009; COD 7200306). The relaxed volume is 5.3% smaller. In the measured cell, the relaxed fractional coordinates put every atom but H within 0.20 Å of its measured place, and every H within 0.33 Å. A measured place of H is often rough, above all where it was found with X-rays, which hardly see H and put it too near the atom that it is bonded to."], "notes_on_the_results": {"notes": ["DFT reaches this structure both by itself and after a learned potential has taken the relaxation's first steps. No distortion of lower symmetry was looked for, except any that an order of spins or orbitals brings, so the crystal may be unstable against one.", "Its volume ends 5% smaller than in the measured structure from which it began. The calculation leaves out thermal and zero-point expansion.", "Through its 5 O, Cd shares corners with 2 Cd (Cd–O–Cd 101°). Through its 1 N and 2 O, S2 shares no corner. That count leaves out C.", "The strongest bonds, judged by their lengths, form layers, and the shortest contact between those is H–O at 2.79 Å. Between atoms other than H it is C–O at 3.31 Å.", "No moments survive from a start with parallel spins.", "The band gap is direct, at Γ."]}, "run_times": {"relaxation_and_ground_state": ["The learned potential PET-MAD, first guess at the structure, which DFT may not use (70 atoms): 46 s on 4 vCPUs (AMD EPYC).", "r²SCAN+rVV10 single point, 2 runs (70 atoms, 18 k-points, spin-polarised): 25 to 32 s each on 16 vCPUs (AMD EPYC).", "r²SCAN+rVV10 relaxation, 3 runs (70 atoms): from 39 s (60 k-points, 2 steps) to 65 s (18 k-points, 13 steps) on 16 vCPUs (AMD EPYC), summing to 2.4 min.", "r²SCAN+rVV10 single point with band energies, 2 runs (70 atoms, 18 k-points): 18 s (bands at 5 k-points) and 38 s (bands at 42 k-points) on 16 vCPUs (AMD EPYC).", "Together these used 72 vCPU-minutes."]}}